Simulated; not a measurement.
{"formula": "VCr2Ga", "space_group": "Ama2", "property": "shifts of the vibrations at Γ with pressure", "method": {"name": "harmonic modes at Γ, from force constants by displacements in r²SCAN, in cells with 2% less and more volume, with the shape and atoms relaxed, in the same magnetic order", "program": "The DFT code, with our own scripts for the modes and their slopes", "known_error": "In our only test on a metal, Sb, the slope was nearly twice the measured one, while in 14 insulators without moments, half of 62 measured slopes, all under 10 cm⁻¹ per GPa, were met within 0.4."}, "notes": ["A Grüneisen parameter is −d ln ν/d ln V, and a slope is that times the frequency over the bulk modulus, both at zero pressure and 0 K.", "In our tests, two codes' Grüneisen parameters differed by up to 0.15 for lines above 170 cm⁻¹, and mostly by up to 0.4 for those from 90 to 150, and none under 90 was compared. For a line near 90 cm⁻¹ that pressure softens fast, they were −5.9 and −4.4.", "In our tests on 20 non-magnetic metals in r²SCAN, 1.5 times the k-points along each axis changed the highest line's Grüneisen parameter by 3% or less in 18, and by 10 and 14% in the other two.", "The magnetic order lowers the symmetry, and so splits some lines. Their means are given.", "The k-points can move a metal's low modes far: in our tests a denser mesh raised one by half in one metal, and made a large imaginary one real in another.", "The remaining notes are on the crystal's structure and ground state.", "r²SCAN puts the magnetic metals Cr, Fe and Co too low in energy beside many of their compounds, so one that has been made can seem unstable, most of all where that element is among its competing phases.", "r²SCAN can give a metal moments that are too large, or that the real one lacks, and can choose the wrong order.", "r²SCAN's large moments on Cr made several metals' volumes over 5% too large in our tests."], "caution": "Some of these results are doubtful; see the notes after them.", "structure": {"cell": {"a": 4.832, "b": 6.831, "c": 6.81}, "sites": [["V", "4b", 0.25, 0.1248, 0], ["Cr", "4a", 0, 0, 0.3772], ["Cr", "4b", 0.25, 0.3699, 0.2592], ["Ga", "4b", 0.25, 0.2459, 0.6293]], "relaxed_in": "r²SCAN", "starting_structure": "a calculated one from the Open Quantum Materials Database"}, "values": {"highest_mode_slope_cm-1_per_GPa": 2.7, "highest_mode_gruneisen_parameter": 1.05, "least_gruneisen_parameter_of_modes_from_50_cm-1": 0.51, "modes": [{"frequency_cm-1": 136, "symmetry": "A1", "allowed_in": "Raman and infrared", "gruneisen_parameter": 1.3, "slope_cm-1_per_GPa": 1.7, "kinetic_energy_and_motion": "Ga 61%, Cr 32%"}, {"frequency_cm-1": 137, "symmetry": "A2", "allowed_in": "Raman", "gruneisen_parameter": 1.5, "slope_cm-1_per_GPa": 1.9, "kinetic_energy_and_motion": "Ga 62%, V 22%, Cr 15%"}, {"frequency_cm-1": 147, "symmetry": "B2", "allowed_in": "Raman and infrared", "gruneisen_parameter": 1.2, "slope_cm-1_per_GPa": 1.7, "kinetic_energy_and_motion": "Ga 58%, Cr 31%"}, {"frequency_cm-1": 178, "symmetry": "B1", "allowed_in": "Raman and infrared", "gruneisen_parameter": 1.41, "slope_cm-1_per_GPa": 2.4, "kinetic_energy_and_motion": "Cr 95%"}, {"frequency_cm-1": 182, "symmetry": "B2", "allowed_in": "Raman and infrared", "gruneisen_parameter": 1.08, "slope_cm-1_per_GPa": 1.9, "kinetic_energy_and_motion": "Cr 57%, V 32%"}, {"frequency_cm-1": 184, "symmetry": "A1", "allowed_in": "Raman and infrared", "gruneisen_parameter": 1.21, "slope_cm-1_per_GPa": 2.1, "kinetic_energy_and_motion": "Cr 50%, V 43%"}, {"frequency_cm-1": 185, "symmetry": "B1", "allowed_in": "Raman and infrared", "gruneisen_parameter": 1.44, "slope_cm-1_per_GPa": 2.6, "kinetic_energy_and_motion": "Cr 47%, V 46%"}, {"frequency_cm-1": 192, "symmetry": "A2", "allowed_in": "Raman", "gruneisen_parameter": 1.69, "slope_cm-1_per_GPa": 3.1, "kinetic_energy_and_motion": "Cr 99%"}, {"frequency_cm-1": 207, "symmetry": "B1", "allowed_in": "Raman and infrared", "gruneisen_parameter": 1.65, "slope_cm-1_per_GPa": 3.3, "kinetic_energy_and_motion": "Cr 98%"}, {"frequency_cm-1": 212, "symmetry": "A1", "allowed_in": "Raman and infrared", "gruneisen_parameter": 1.64, "slope_cm-1_per_GPa": 3.4, "kinetic_energy_and_motion": "Cr 65%, V 32%"}, {"frequency_cm-1": 212, "symmetry": "B2", "allowed_in": "Raman and infrared", "gruneisen_parameter": 1.48, "slope_cm-1_per_GPa": 3.0, "kinetic_energy_and_motion": "Cr 63%, V 25%"}, {"frequency_cm-1": 218, "symmetry": "A2", "allowed_in": "Raman", "gruneisen_parameter": 1.86, "slope_cm-1_per_GPa": 3.9, "kinetic_energy_and_motion": "Cr 74%, V 25%"}, {"frequency_cm-1": 229, "symmetry": "B2", "allowed_in": "Raman and infrared", "gruneisen_parameter": 1.6, "slope_cm-1_per_GPa": 3.5, "kinetic_energy_and_motion": "Ga 48%, Cr 30%, V 22%"}, {"frequency_cm-1": 229, "symmetry": "B1", "allowed_in": "Raman and infrared", "gruneisen_parameter": 1.73, "slope_cm-1_per_GPa": 3.8, "kinetic_energy_and_motion": "Ga 59%, V 28%"}, {"frequency_cm-1": 235, "symmetry": "A1", "allowed_in": "Raman and infrared", "gruneisen_parameter": 1.69, "slope_cm-1_per_GPa": 3.8, "kinetic_energy_and_motion": "Ga 60%, Cr 38%"}, {"frequency_cm-1": 248, "symmetry": "B2", "allowed_in": "Raman and infrared", "gruneisen_parameter": 0.51, "slope_cm-1_per_GPa": 1.2, "kinetic_energy_and_motion": "Cr 63%, V 37%"}, {"frequency_cm-1": 257, "symmetry": "A1", "allowed_in": "Raman and infrared", "gruneisen_parameter": 1.76, "slope_cm-1_per_GPa": 4.4, "kinetic_energy_and_motion": "V 43%, Ga 38%, Cr 19%"}, {"frequency_cm-1": 258, "symmetry": "A2", "allowed_in": "Raman", "gruneisen_parameter": 1.74, "slope_cm-1_per_GPa": 4.3, "kinetic_energy_and_motion": "V 52%, Ga 35%"}, {"frequency_cm-1": 261, "symmetry": "B2", "allowed_in": "Raman and infrared", "gruneisen_parameter": 1.61, "slope_cm-1_per_GPa": 4.0, "kinetic_energy_and_motion": "Cr 35%, Ga 35%, V 30%"}, {"frequency_cm-1": 266, "symmetry": "A1", "allowed_in": "Raman and infrared", "gruneisen_parameter": 1.02, "slope_cm-1_per_GPa": 2.6, "kinetic_energy_and_motion": "V 50%, Cr 49%"}, {"frequency_cm-1": 267, "symmetry": "B2", "allowed_in": "Raman and infrared", "gruneisen_parameter": 1.05, "slope_cm-1_per_GPa": 2.7, "kinetic_energy_and_motion": "Cr 75%, V 21%"}], "bulk_modulus_GPa": 104, "percent_change_of_axes_for_1_percent_of_volume": {"a": 0.32, "b": 0.34, "c": 0.33}}, "ground_state": {"method": "r²SCAN", "program": "dft", "energy_above_hull_meV_per_atom": 59, "magnetic_order": "ferrimagnetic", "kind_of_order_is_decided_in_this_method": false}, "notes_on_the_results": {"notes": ["If it's really a metal, free electrons largely hide the infrared lines.", "A separate calculation of its harmonic spectrum, by frozen waves, found no imaginary mode at its own wavevectors.", "The remaining notes are on the crystal's structure and ground state.", "Another structure of this formula, one built by analogy with a form of Mn₂VGa, in space group Fm-3m, lies 43 meV per atom below the crystal.", "The magnetic order is undecided, since the lowest states are too close to rank with confidence.", "In its magnetic order, a distortion strains the crystal by up to 0.6% and shifts atoms by up to 0.06 Å, which is averaged out in the structure that is given."]}, "run_times": {"this_property": ["r²SCAN relaxation in a fixed cell, 7 runs (8 atoms, 768 k-points, spin-polarised): from 47 s (1 step) to 1.8 min (5 steps) on 16 vCPUs (AMD EPYC), summing to 9.6 min.", "r²SCAN finite-difference Γ-point phonons with their ground state, 3 runs (8 atoms, 768 k-points, spin-polarised): 28 to 34 min each on 16 vCPUs (Intel Xeon), summing to 94 min.", "Together these used 28 vCPU-hours."]}}